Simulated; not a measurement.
{"material": "amorphous SiO₂/largely crystalline HfO₂ with an oxide layer of 50% Ge and 50% Lu", "family": "dipole layers between amorphous silica and largely crystalline hafnia", "design": {"dopant": "Ge", "codopant": "Lu", "share": 50}, "added_cations_1e14_per_cm2": {"Ge": 3.63, "Lu": 3.63}, "method": "Learned potentials made this structure. NEP89 quenched the two films, and PET-MAD relaxed them, and then, with every mass set to 25 u, melted the middle of the stack at 5000 K, held it at 3200 K for 4.5 ps, cooled it to 1400 K in 9 ps and then to 100 K, and relaxed it. r²SCAN at 500 eV (PAW, Γ point, dipole correction) then relaxed it for up to 12 steps, towards 0.12 eV/Å. Atoms tagged 0 stayed where the potentials put them, and those tagged 2 moved as one body. The undoped stacks' and crystalline oxides' values were calculated beforehand in the DFT code, with the same PAW files. A threshold shift is the vacuum step of a blank, which is the same stack with a layer of HfO₂, less this stack's.", "check_against_measurements": "This method missed its check: for six elements, differences between mean shifts were 0.32 V off, where 0.25 was allowed and predicting no change gives 0.44. That supports a large change's direction, and not its size. The other quantities are unchecked. No measured shift was compared for Ge. No measured shift was compared for Lu.", "limits": "There is no silicon channel, gate metal or fixed charge, and the layer was put at the interface by hand. The potentials have no explicit long-range electrostatics. PET-MAD's energies favour large dipoles more than r²SCAN's do, so it probably exaggerates differences between layers. The slab's free faces can set its gap. The melt's height is fixed by an assumed volume for each oxide, which the added thickness mostly repeats.", "note": "This is one small glass. Its step scatters from glass to glass by 0.6 to 1.2 V, depending on the layer, so only the mean of many is a prediction. A state's shares are as the DFT code divides it among the atoms, and another division would give other shares.", "zero_of_the_shifts": "The blank only adds HfO₂ to HfO₂, which should shift nothing, yet its vacuum step lies 0.26 ± 0.05 V from that of the stack with no layer, for an unknown cause. So the zero of these shifts is unsure by about that much, and those from the blank were mostly more negative than the measured ones. This layer's mean shift is negative from the blank and positive from the stack with no layer, so the calculation doesn't show which way it moves a threshold.", "threshold_shift_of_all_cells_V": {"mean": -0.124, "standard_error": 0.075, "cells": 124, "mean_from_the_stack_with_no_layer": 0.142}, "r2SCAN": {"vacuum_step_hafnia_less_silica_eV": -0.958, "slab_gap_eV": 3.89, "highest_filled_state_shares": {"Si": 0.0, "O": 0.92, "Hf": 0.03, "Ge": 0.0, "Lu": 0.04}, "lowest_empty_state_shares": {"Si": 0.02, "O": 0.53, "Hf": 0.32, "Ge": 0.12, "Lu": 0.01}, "threshold_shift_V": -0.825, "largest_force_left_eV_per_angstrom": 0.115, "dopants": {"Ge": {"effective_coordination_number": 3.9, "oxygen_bond_angstrom": 1.752, "share_of_its_oxygens_on_Si": 0.27, "share_of_its_oxygens_on_Hf": 0.53}, "Lu": {"effective_coordination_number": 5.05, "oxygen_bond_angstrom": 2.187, "share_of_its_oxygens_on_Si": 0.32, "share_of_its_oxygens_on_Hf": 0.58}}, "Si_O_Si_bridges": 42, "oxygens_on_one_Si": 12, "O_O_bonds": 0}, "structure_from_the_learned_potentials": {"cell_angstrom": [10.5, 10.5, 29.0], "elements": "Si Si Si O O Si O Si O O O O O Si O Si O Si O O O Si O O Si O O O O O Si Si Si O Si Si O Si O O O O Si O Si O O O O O Si Si O O O Si Si O O O Si O O Si O O O O O O O O O O Hf O Hf Hf Hf O O Hf O O O O O O Hf Hf O Hf Hf O O Hf Hf O O Hf Hf Hf O O O Hf O Hf O Hf Hf O O O O O Hf O O Hf O O O O O O O O O O Hf O O O O O Hf O O Hf O O O Hf O O O Ge O O Ge Lu O O Lu O O O Ge Ge Lu O O O Lu O", "tags": "0111111110000101010111011111001000110011111001111100000000010000100101112111222211211221122121221212212121112212111211221111212112112221212222211111111111111111111111", "positions_angstrom": [[6.223, 4.49, 6.466], [6.04, 4.362, 9.538], [8.444, 2.77, 10.332], [2.981, 4.926, 13.988], [1.833, 0.662, 15.441], [0.903, 5.745, 10.631], [0.9, 5.09, 9.159], [0.022, 9.107, 12.852], [9.915, 5.691, 11.328], [4.187, 0.811, 5.816], [7.568, 8.087, 5.917], [6.368, 3.982, 7.994], [7.666, 4.291, 5.718], [6.077, 6.244, 16.745], [9.73, 7.758, 7.398], [4.515, 2.322, 11.274], [4.166, 2.169, 8.01], [7.14, 1.068, 12.129], [9.373, 4.705, 7.653], [3.512, 7.32, 12.133], [1.457, 9.084, 17.172], [6.757, 5.413, 14.039], [4.89, 8.663, 6.271], [0.404, 9.572, 11.325], [8.74, 6.684, 11.874], [5.392, 8.402, 10.717], [7.424, 4.011, 10.316], [8.362, 2.184, 11.87], [3.679, 10.112, 8.109], [10.27, 10.38, 7.126], [7.499, 0.193, 9.226], [9.988, 9.17, 8.14], [6.169, 7.696, 6.726], [6.127, 0.39, 8.291], [6.306, 7.363, 9.893], [4.112, 8.779, 11.677], [9.416, 6.224, 5.369], [9.2, 7.764, 5.864], [9.925, 3.279, 10.058], [1.316, 7.265, 10.529], [4.467, 9.682, 12.958], [9.412, 7.903, 12.667], [1.446, 8.843, 10.31], [8.571, 9.499, 8.817], [10.389, 3.931, 8.665], [7.726, 7.17, 10.703], [8.188, 1.668, 9.182], [4.87, 3.542, 10.288], [2.934, 9.315, 10.682], [7.152, 0.073, 10.837], [9.216, 4.729, 6.022], [3.746, 9.859, 6.489], [6.428, 7.874, 8.35], [5.076, 3.48, 5.861], [2.205, 9.547, 5.949], [0.645, 10.102, 5.793], [0.906, 2.618, 6.123], [0.977, 9.071, 8.76], [0.717, 1.18, 5.321], [5.643, 5.896, 9.764], [3.995, 2.358, 6.39], [5.842, 6.102, 6.428], [2.51, 2.918, 5.998], [4.596, 0.791, 8.772], [4.342, 1.01, 10.333], [0.59, 2.769, 7.743], [10.373, 3.712, 5.447], [3.247, 2.595, 12.217], [10.183, 8.895, 5.098], [8.03, 5.692, 12.991], [5.762, 1.938, 12.237], [7.063, 3.941, 14.57], [9.74, 4.574, 22.08], [4.65, 5.508, 16.615], [4.334, 9.966, 18.166], [0.554, 0.604, 19.881], [0.991, 0.439, 22.373], [6.24, 8.347, 23.47], [2.736, 3.101, 23.472], [6.24, 9.821, 22.081], [2.071, 3.551, 16.674], [9.518, 2.144, 19.862], [6.239, 1.849, 21.887], [4.253, 2.039, 15.334], [4.407, 0.598, 20.125], [4.488, 1.804, 23.845], [0.99, 1.809, 23.845], [6.108, 7.659, 17.509], [6.414, 1.595, 19.526], [9.739, 3.103, 23.472], [2.741, 9.824, 22.087], [9.715, 6.903, 19.808], [6.236, 3.1, 23.472], [8.894, 7.842, 16.252], [0.99, 7.057, 23.846], [9.743, 8.352, 23.474], [2.253, 9.149, 15.419], [2.74, 1.851, 21.887], [0.712, 3.309, 13.442], [4.489, 0.437, 22.372], [4.487, 5.686, 22.366], [8.746, 0.296, 15.187], [6.243, 7.098, 21.883], [3.623, 8.46, 19.05], [7.985, 1.804, 23.844], [0.182, 9.657, 18.561], [4.381, 5.841, 20.248], [3.172, 2.204, 19.819], [7.99, 7.054, 23.839], [0.989, 5.69, 22.37], [7.609, 9.011, 17.464], [0.986, 4.251, 23.899], [7.743, 3.184, 19.929], [8.053, 5.909, 20.289], [1.058, 6.59, 15.767], [4.488, 4.245, 23.893], [0.863, 4.373, 18.363], [0.901, 5.648, 20.2], [9.746, 1.853, 21.889], [2.74, 8.35, 23.472], [1.35, 3.092, 19.746], [3.137, 1.279, 17.941], [3.486, 7.27, 14.992], [8.952, 8.571, 18.999], [7.988, 4.247, 23.895], [8.175, 0.687, 20.178], [9.742, 9.824, 22.086], [6.257, 10.143, 18.561], [6.693, 2.126, 17.695], [6.239, 4.571, 22.08], [2.718, 6.91, 19.753], [0.923, 8.152, 19.706], [4.491, 7.052, 23.839], [2.738, 7.101, 21.885], [9.75, 7.103, 21.886], [4.851, 3.152, 19.658], [7.988, 5.686, 22.368], [6.978, 10.036, 15.839], [2.736, 4.573, 22.084], [7.989, 0.436, 22.372], [4.492, 9.494, 23.897], [7.988, 9.496, 23.898], [0.992, 9.499, 23.902], [2.766, 5.528, 16.096], [9.996, 5.927, 17.994], [1.312, 8.681, 13.711], [9.837, 10.297, 13.658], [9.882, 6.442, 16.25], [2.01, 4.963, 11.487], [2.365, 5.786, 18.059], [2.797, 1.889, 16.227], [6.279, 4.876, 19.66], [4.107, 9.734, 16.162], [6.673, 6.484, 15.242], [9.204, 3.691, 13.786], [6.97, 5.198, 17.619], [9.305, 10.4, 17.148], [9.361, 4.944, 15.534], [3.914, 6.427, 13.517], [2.166, 3.836, 12.786], [7.97, 3.466, 16.762], [8.942, 2.203, 15.248], [7.258, 0.463, 13.583], [5.44, 5.677, 13.125], [5.279, 0.301, 14.616], [9.777, 3.131, 18.08]]}, "structure_after_r2SCAN": {"cell_angstrom": [10.5, 10.5, 29.0], "elements": "Si Si Si O O Si O Si O O O O O Si O Si O Si O O O Si O O Si O O O O O Si Si Si O Si Si O Si O O O O Si O Si O O O O O Si Si O O O Si Si O O O Si O O Si O O O O O O O O O O Hf O Hf Hf Hf O O Hf O O O O O O Hf Hf O Hf Hf O O Hf Hf O O Hf Hf Hf O O O Hf O Hf O Hf Hf O O O O O Hf O O Hf O O O O O O O O O O Hf O O O O O Hf O O Hf O O O Hf O O O Ge O O Ge Lu O O Lu O O O Ge Ge Lu O O O Lu O", "tags": "0111111110000101010111011111001000110011111001111100000000010000100101112111222211211221122121221212212121112212111211221111212112112221212222211111111111111111111111", "positions_angstrom": [[6.223, 4.49, 6.466], [6.038, 4.318, 9.544], [8.446, 2.719, 10.328], [2.848, 4.685, 13.917], [1.659, 0.239, 15.374], [0.906, 5.686, 10.61], [0.928, 5.062, 9.126], [0.001, 8.903, 12.82], [9.905, 5.613, 11.265], [4.187, 0.811, 5.816], [7.568, 8.087, 5.917], [6.368, 3.982, 7.994], [7.666, 4.291, 5.718], [5.978, 5.924, 16.646], [9.73, 7.758, 7.398], [4.544, 2.249, 11.263], [4.166, 2.169, 8.01], [7.137, 0.973, 12.138], [9.373, 4.705, 7.653], [3.562, 7.114, 12.061], [1.711, 8.906, 17.368], [6.695, 5.138, 13.924], [4.89, 8.663, 6.271], [0.342, 9.448, 11.31], [8.694, 6.536, 11.838], [5.386, 8.33, 10.691], [7.42, 3.954, 10.324], [8.377, 2.079, 11.847], [3.679, 10.112, 8.109], [10.27, 10.38, 7.126], [7.485, 0.169, 9.225], [9.988, 9.17, 8.14], [6.169, 7.696, 6.726], [6.127, 0.39, 8.291], [6.301, 7.303, 9.87], [4.1, 8.615, 11.662], [9.416, 6.224, 5.369], [9.2, 7.764, 5.864], [9.919, 3.248, 10.043], [1.335, 7.195, 10.502], [4.476, 9.485, 12.945], [9.354, 7.736, 12.664], [1.43, 8.779, 10.307], [8.571, 9.499, 8.817], [10.389, 3.931, 8.665], [7.722, 7.08, 10.658], [8.18, 1.638, 9.171], [4.875, 3.48, 10.279], [2.917, 9.217, 10.714], [7.144, 0.007, 10.825], [9.216, 4.729, 6.022], [3.746, 9.859, 6.489], [6.428, 7.874, 8.35], [5.076, 3.48, 5.861], [2.205, 9.547, 5.949], [0.645, 10.102, 5.793], [0.906, 2.618, 6.123], [0.977, 9.071, 8.76], [0.717, 1.18, 5.321], [5.62, 5.847, 9.741], [3.995, 2.358, 6.39], [5.842, 6.102, 6.428], [2.51, 2.918, 5.998], [4.596, 0.791, 8.772], [4.364, 0.938, 10.332], [0.59, 2.769, 7.743], [10.373, 3.712, 5.447], [3.237, 2.451, 12.151], [10.183, 8.895, 5.098], [7.949, 5.499, 12.887], [5.799, 1.894, 12.211], [7.06, 3.689, 14.485], [9.506, 3.925, 21.939], [4.509, 5.246, 16.548], [3.942, 9.452, 18.083], [0.458, 0.02, 19.922], [0.758, -0.21, 22.232], [6.006, 7.699, 23.329], [2.502, 2.452, 23.331], [6.006, 9.172, 21.94], [1.89, 3.174, 16.494], [9.249, 1.61, 19.74], [6.006, 1.2, 21.746], [4.099, 1.665, 15.273], [4.11, 0.013, 19.997], [4.254, 1.156, 23.704], [0.756, 1.16, 23.704], [6.095, 7.32, 17.413], [6.165, 1.079, 19.407], [9.506, 2.454, 23.332], [2.508, 9.175, 21.946], [9.493, 6.378, 19.674], [6.003, 2.451, 23.331], [8.887, 7.662, 16.166], [0.756, 6.408, 23.705], [9.509, 7.703, 23.333], [2.146, 8.725, 15.409], [2.506, 1.203, 21.746], [0.648, 3.001, 13.25], [4.256, -0.211, 22.231], [4.254, 5.037, 22.225], [8.76, 0.024, 15.218], [6.009, 6.449, 21.742], [3.636, 7.801, 18.991], [7.752, 1.156, 23.703], [0.122, 9.171, 18.546], [4.158, 5.207, 20.12], [2.934, 1.677, 19.737], [7.757, 6.406, 23.698], [0.755, 5.042, 22.229], [7.474, 8.743, 17.477], [0.752, 3.603, 23.758], [7.549, 2.621, 19.964], [7.863, 5.325, 20.135], [1.082, 6.629, 15.823], [4.255, 3.597, 23.752], [0.664, 3.88, 18.239], [0.65, 5.059, 20.058], [9.512, 1.205, 21.748], [2.507, 7.701, 23.331], [1.131, 2.536, 19.566], [2.952, 0.904, 17.824], [3.432, 6.955, 14.911], [8.824, 8.098, 18.91], [7.754, 3.598, 23.754], [7.941, 0.099, 19.98], [9.508, 9.175, 21.945], [5.92, 9.796, 18.326], [6.606, 1.835, 17.657], [6.005, 3.922, 21.939], [2.55, 6.365, 19.645], [0.776, 7.578, 19.598], [4.258, 6.404, 23.698], [2.505, 6.452, 21.744], [9.517, 6.454, 21.745], [4.644, 2.586, 19.601], [7.755, 5.037, 22.227], [6.995, 9.744, 15.794], [2.503, 3.925, 21.943], [7.756, -0.213, 22.232], [4.258, 8.846, 23.756], [7.755, 8.847, 23.757], [0.758, 8.851, 23.761], [2.647, 5.221, 16.02], [9.861, 5.53, 17.822], [1.311, 8.401, 13.595], [9.843, 10.059, 13.69], [9.863, 6.253, 16.159], [1.974, 4.849, 11.463], [2.173, 5.29, 17.951], [2.61, 1.506, 16.118], [6.066, 4.318, 19.516], [4.002, 9.326, 16.038], [6.574, 6.185, 15.146], [9.179, 3.415, 13.731], [6.814, 4.824, 17.496], [9.291, 10.119, 17.205], [9.49, 4.766, 15.34], [3.85, 6.148, 13.426], [2.089, 3.621, 12.678], [7.854, 3.139, 16.661], [8.94, 1.941, 15.214], [7.252, 0.329, 13.573], [5.334, 5.303, 13.054], [5.252, -0.02, 14.645], [9.519, 2.748, 18.026]]}, "run_times": ["melt and quench of 2 cells with the learned potential PET-MAD, 64 runs (166 atoms): 2,081 to 5,269 s each on 4 vCPUs (AMD EPYC, Intel Xeon).", "r²SCAN relaxation, 128 runs (166 atoms): 111 to 739 s each on 16 vCPUs (AMD EPYC, Intel Xeon).", "HSE06 single point, 4 runs (166 atoms): 415 to 2,049 s each on 16 vCPUs (AMD EPYC, Intel Xeon)."]}